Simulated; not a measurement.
{"formula": "SiTeS", "space_group": "P2_1/c", "property": "relaxed structure and formation energy", "method": {"name": "r²SCAN+rVV10", "program": "dft", "known_error": "On layered crystals in our tests, it missed measured formation enthalpies by 0.08 eV per atom and volumes by 1.9% on average. Its competing phases and elements may have used any of our builds. Put on one zero, their energies agreed within 0.13 meV per atom in nine of ten, but about one magnetic run in fifty ended in another state."}, "notes": ["The values with spin–orbit coupling rest on a further run, with no atom moved. All the others leave it out.", "The hull is built from a list of measured and predicted phases of these elements, in the same method. Most of those were relaxed by a learned potential and then loosely by DFT, which in a few left the potential's cell as it was.", "The formation energy is relative to diamond Si, trigonal Te and orthorhombic S₈.", "Our list of phases has no other structure of this formula, so none was compared.", "The gap in r²SCAN+rVV10 is typically 20 to 30% too narrow, by our tests."], "caution": "Some of these results are doubtful; see the notes after them.", "values": {"formation_energy_eV_per_atom": -0.389, "energy_above_hull_meV_per_atom": 28, "cohesive_energy_eV_per_atom": 3.86, "band_gap_eV": 2.15, "gap_is_direct": false, "least_direct_gap_eV": 2.23, "density_g_per_cm3": 3.57, "volume_Å3_per_atom": 29.13, "magnetic_order": "none", "formation_energy_with_spin_orbit_eV_per_atom": -0.385, "band_gap_with_spin_orbit_eV": 2.12, "least_direct_gap_with_spin_orbit_eV": 2.21, "dimensions_of_bonding": 2, "is_polar": false, "nearest_neighbours_Å": {"Si–S": 2.15, "Si–Te": 2.5}, "neighbours": {"Si": "2 S at 2.15 Å (99° apart) and 2 Te at 2.50 and 2.52 Å [SiS₂Te₂ tetrahedron, angles 99 to 117°]", "Te": "2 Si at 2.50 and 2.52 Å (100° apart)", "S": "2 Si at 2.15 Å (81° apart)"}, "shortest_distances_of_other_pairs_Å": {"Si–Si": 2.8}, "lowest_mixture_of_other_formulas": [{"formula": "SiS2", "space_group": "P2_1/c", "share_of_atoms": 0.5, "formation_energy_eV_per_atom": -0.753, "structure_is_from": "the Materials Project"}, {"formula": "SiTe2", "space_group": "P2_1/c", "share_of_atoms": 0.5, "formation_energy_eV_per_atom": -0.082, "structure_is_by_analogy": true}], "energy_above_that_mixture_meV_per_atom": 28}, "structure": {"cell": {"a": 7.453, "b": 7.688, "c": 6.668, "beta": 113.81}, "sites": [["Si", "4e", 0.1302, 0.1245, 0.1346], ["Te", "4e", 0.2853, 0.1142, 0.5475], ["S", "4e", 0.1845, 0.6217, 0.5176]], "relaxed_in": "r²SCAN+rVV10", "before_relaxation": {"source": "a calculated one, made by putting other elements into a structure from the Materials Project or the Crystallography Open Database and relaxing it with the learned potential PET-OMat", "space_group": "P2_1/c", "cell": {"a": 7.829, "b": 8.314, "c": 6.797, "beta": 105.26}, "sites": [["Si", "4e", 0.111, 0.1247, 0.0999], ["Te", "4e", 0.2516, 0.1332, 0.4823], ["S", "4e", 0.1738, 0.6097, 0.4997]]}}, "notes_on_the_results": {"notes": ["DFT reaches this structure both by itself and after a learned potential has taken the relaxation's first steps. No distortion of lower symmetry was looked for, except any that an order of spins or orbitals brings, so the crystal may be unstable against one.", "The crystal's relaxation moved far from the starting structure.", "Through its 2 Te and 2 S, Si shares an edge with 1 Si, and corners with 2 Si (Si–Te–Si 100°).", "The strongest bonds, judged by their lengths, form layers, and the shortest contact between those is Te–S at 3.84 Å.", "The SiS₂ in the mixture lies 7 meV per atom below a measured form, which is in space group Ibam (COD 1010272).", "No moments survive from a start with parallel spins.", "The band gap is indirect, from a point near k = (0.1, 0.3, −0.2) to a point near k = (0.22, 0, −0.53). The least direct gap lies at a point near k = (0.35, 0.08, −0.54). Here k is in the reciprocal axes of the conventional cell."]}, "run_times": {"relaxation_and_ground_state": ["The learned potential PET-MAD, first guess at the structure, which DFT may not use (12 atoms): 10 s on 4 vCPUs (Intel Xeon).", "r²SCAN+rVV10 single point, 3 runs (12 atoms): from 9 s to 28 s (both of those: 24 k-points, spin-polarised) on 4 vCPUs (Intel Xeon), summing to 46 s.", "r²SCAN+rVV10 relaxation, 2 runs (12 atoms): 21 s (24 k-points, 9 steps) and 25 s (20 k-points, 5 steps) on 4 vCPUs.", "r²SCAN+rVV10 relaxation, 2 runs (12 atoms): 6 s (16 k-points, 6 steps) and 15 s (120 k-points, 2 steps) on 16 vCPUs.", "r²SCAN+rVV10 single point with band energies, 6 runs (12 atoms, 36 k-points): from 12 s (bands at 51 k-points) to 21 s (bands at 15 k-points) on 4 vCPUs, summing to 92 s.", "r²SCAN+rVV10+SOC single point with band energies (12 atoms, 20 k-points, bands at 15 k-points): 18 s on 4 vCPUs (AMD EPYC).", "Together these used 20 vCPU-minutes."]}}